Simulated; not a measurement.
{"formula": "C16H22N2O5", "space_group": "P1", "property": "band gap", "method": {"name": "HSE06, without phonons or spin–orbit coupling, but for the values that name the coupling", "program": "dft", "known_error": "In our tests on crystals of molecules or rare-gas atoms, HSE06's gap was 2 to 4.6 eV narrower than our G₀W₀'s and 3.8 narrower than one measured band gap, though 0.3 above one edge of absorption."}, "notes": ["Coordinates of k are in the reciprocal axes of the conventional cell."], "values": {"band_gap_eV": 4.15, "gap_type": "indirect", "valence_top_at": "zone-boundary point k = (0, 0.5, 0.5)", "conduction_bottom_at": "zone-boundary point k = (0.5, 0.5, 0)", "least_direct_gap_eV": 4.22, "least_direct_gap_at": "zone-boundary point k = (0, 0.5, 0)", "band_gap_with_spin_orbit_eV": 4.15}, "structure": {"cell": {"a": 5.023, "b": 5.454, "c": 13.994, "alpha": 83.19, "beta": 81.6, "gamma": 88.49}, "sites": [["C", "1a", 0, 0, 0], ["C", "1a", 0.0244, 0.2075, 0.585], ["C", "1a", 0.1021, 0.7877, 0.6678], ["C", "1a", 0.1159, 0.5329, 0.3961], ["C", "1a", 0.1689, 0.7305, 0.3236], ["C", "1a", 0.1942, 0.4654, 0.7947], ["C", "1a", 0.2145, 0.1618, 0.9373], ["C", "1a", 0.3246, 0.341, 0.9967], ["C", "1a", 0.3988, 0.7219, 0.2445], ["C", "1a", 0.4325, 0.0012, 0.8889], ["C", "1a", 0.7386, 0.4704, 0.171], ["C", "1a", 0.7186, 0.7468, 0.4637], ["C", "1a", 0.7732, 0.9432, 0.391], ["C", "1a", 0.8931, 0.5431, 0.4677], ["C", "1a", 0.914, 1.0105, 0.665], ["C", "1a", 1.0006, 0.9381, 0.3217], ["H", "1a", 0.0499, 0.0904, 0.2654], ["H", "1a", 0.1188, 0.7064, 0.5992], ["H", "1a", 0.0834, 0.9092, 0.063], ["H", "1a", 0.2463, 0.3729, 0.397], ["H", "1a", 0.168, 0.472, 0.0208], ["H", "1a", 0.3027, 0.8465, 0.6753], ["H", "1a", 0.3549, 0.9057, 0.8347], ["H", "1a", 0.3901, 0.2371, 0.0608], ["H", "1a", 0.4945, 0.4429, 0.9543], ["H", "1a", 0.4928, 0.8616, 0.9444], ["H", "1a", 0.6078, 0.1077, 0.8552], ["H", "1a", 0.5418, 0.7514, 0.5181], ["H", "1a", 0.6895, 0.5601, 0.102], ["H", "1a", 0.6378, 0.1012, 0.3891], ["H", "1a", 0.6392, 0.3157, 0.5686], ["H", "1a", 0.7105, 0.9599, 0.6565], ["H", "1a", 0.7626, 0.2724, 0.1695], ["H", "1a", 0.8156, 0.5652, 0.7669], ["H", "1a", 0.9203, 0.5519, 0.1873], ["H", "1a", 0.8241, 0.1078, 0.0256], ["H", "1a", 0.8992, 0.0899, 0.7339], ["H", "1a", 0.9363, 0.8593, 0.9589], ["O", "1a", 0.0656, 0.3016, 0.8647], ["O", "1a", 0.2687, 0.2377, 0.5617], ["O", "1a", 0.4392, 0.4855, 0.7741], ["O", "1a", 0.465, 0.8918, 0.1818], ["O", "1a", 0.521, 0.5, 0.2477], ["N", "1a", 0.8369, 0.3495, 0.5433], ["N", "1a", 1.0141, 0.6072, 0.7498]], "relaxed_in": "r²SCAN+rVV10", "starting_structure": "a measured one from the Crystallography Open Database"}, "ground_state": {"method": "r²SCAN+rVV10", "program": "dft", "energy_above_hull_meV_per_atom": 141, "band_gap_eV": 3.34, "magnetic_order": "none"}, "notes_on_the_results": {"notes": ["Spin–orbit coupling doesn't change the gap in r²SCAN on this structure, and so is taken not to change HSE06's.", "The remaining notes are on the crystal's structure and ground state.", "Its volume ends 11% smaller and its cell's c ends 6% shorter than in the measured structure from which it began. The calculation leaves out thermal and zero-point expansion."]}, "run_times": {"this_property": ["HSE06 single point with band energies (45 atoms, 16 k-points, bands at 6 k-points): 28 s on 16 vCPUs (Intel Xeon).", "r²SCAN single point, 2 runs (45 atoms): 15 s (32 k-points) and 28 s (120 k-points) on 16 vCPUs (Intel Xeon).", "r²SCAN single point with band energies, 2 runs (45 atoms, 32 k-points): 26 s (bands at 52 k-points) and 38 s (bands at 104 k-points) on 16 vCPUs (Intel Xeon).", "r²SCAN+SOC single point with band energies (45 atoms, 32 k-points, with a search for the band edges over many further k-points): 65 s on 16 vCPUs (AMD EPYC).", "Together these used 53 vCPU-minutes.", "Of these, the runs added for a study of the band edges with spin–orbit coupling (methods run: r²SCAN, r²SCAN+SOC) used 46 vCPU-minutes.", "A calculation may also rest on runs that weren't added for it."]}}